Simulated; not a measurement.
{"step": "Hf(cyclo[C(CH2)CHCHCHCH])(MeCp)* → Hf(MeCp)* + cyclo[C(CH2)CHCHCHCH]*", "abbreviations": {"MeCp": "methylcyclopentadienyl, C6H7"}, "face": "HfSi(210)", "about": "Part of a network of reactions for the thermal atomic layer deposition of HfSi on itself. The slab was cut from the crystal at rev-vdW-DF2's lattice (a = 6.878, b = 3.778, c = 5.234 Å), and is 6.0 Å thick, with its lowest 42% of atoms held and Si outermost. In rev-vdW-DF2 it had the lowest surface energy of 39 endings of 9 low-index faces that aren't polar, each in its smallest cell, at chemical potentials midway between those of the film's equilibria with its two neighbouring solids. In rev-vdW-DF2's tests of this slab with Cl, CO and an adatom, a finer k-mesh than the energies' moved an energy of adsorption by up to 0.004 eV (0.2%), a wider cell (where the site was the same) by 0.009 eV (0.5%), and more held layers by 0.07 eV (4.1%), where the percentages are of those energies' mean size.", "method": "Plane-wave PAW DFT in our DFT code. rev-vdW-DF2 made the structures and vibrations, from starts that learned potentials proposed, and r²SCAN+rVV10, optB88-vdW and RPBE are single points on those structures. optB88-vdW is close kin to rev-vdW-DF2, so their agreement shows little, and RPBE has no dispersion, so it binds large fragments too weakly. A star marks what is adsorbed. Each fragment is alone in its cell on a clean face, where a film that grows is crowded and rough. Energies are electronic, with no zero-point energy unless they say so. The slab is Hf48Si48, with its lowest 40 atoms held, in a cell of 2.14 nm² by 25 Å, with a dipole correction. Its k-mesh is 2×2 shifted for structures and 2×2 shifted for energies, which are extrapolated from a Gaussian smearing of 0.2 eV. Each energy had a search for lower electronic states. rev-vdW-DF2's also tested for a magnet, and the other methods have spin only where it found one. Wavenumbers are with the slab held still, so by the reduced mass the stretch of a bond to one of its atoms is too low, by up to about half where that atom is much the lighter. Reactants and products are each at their lowest found, and apart, from runs that aren't among those timed here. Atoms count as bonded within 1.22 times the sum of their covalent radii plus 0.1 Å, and hollows of different stacking aren't told apart.", "search": "The learned potential PET-MAD began 32 scans, and refined the lowest, which it also tried at 24 other places. Another learned potential climbed from 32 copies of the lowest tops. A second search began from a low pose of Hf(cyclo[C(CH2)CHCHCHCH])(MeCp)* that DFT had relaxed. DFT tried 2 of the lowest paths, and a lower one may exist. Moves between sites and conformers are taken to be faster than the step. One calculator jumped between all these structures, which is the likely cause of any warning on its trajectory's energy.", "known_errors": ["Against 15 barriers of small molecules on Ru, Rh, Ir and NiAl, derived from measurements (three are those of functionals that match molecular beams, one of them RPBE), the mean absolute error was 0.41 eV (46% of the mean size) in rev-vdW-DF2, 0.50 (55%) in r²SCAN+rVV10, 0.35 (39%) in optB88-vdW and 0.16 (18%) in RPBE. On average rev-vdW-DF2 put the 7 from the gas 0.56 eV (77%) too low, the 5 splittings on the surface 0.29 eV (31%) too low and the 3 recombinations 0.28 eV (22%) too high. In rev-vdW-DF2, 29 differences between them of over 0.2 eV (0.87 on average) were 58% off, and 86% had the right sign. So rev-vdW-DF2 missed our pass mark (0.2 eV and 25%, with differences under 50% off and 85% right in sign). RPBE met it. Trends between faces are barely tested. No measured case had a halogen, a precursor or a large ligand, or was on Mo or a silicide.", "In all 26 whole reactions that were checked against tabulated enthalpies (of metal halides, carbonyls and RuO₄), all four methods put the way from the gaseous precursor to the film too far uphill, by a mean 1.6 to 1.9 eV a molecule (47% to 57% of the mean size). Their spread doesn't show this error, and how it's shared among the steps is unknown.", "A random 162 steps were searched again on PET-MAD alone, about three times as hard and from another seed. In rev-vdW-DF2 its top was over 0.1 eV lower (about 14% of a typical barrier) in 24, and that much higher in 11. Only 10 of the lower ones were converged saddles that lead to the products, and those were at most 0.5 eV lower.", "As a test of the program alone, VASP made r²SCAN+rVV10 single points on the same structures for 1099 steps of smaller fragments without spin. Its barriers differed from our DFT code's by a mean 0.004 eV (0.6% of their mean size), and by at most 0.03."], "outcome": "The top is a saddle that was converged on DFT's forces, with a negative curvature along its mode. DFT relaxations from its two sides gave the structures before and after it. Those could stop at 0.05 eV/Å, so either may be a shelf and no true minimum.", "top_above_the_reactants_eV": {"rev-vdW-DF2": 0.83, "r²SCAN+rVV10": 0.97, "optB88-vdW": 0.8, "RPBE": 0.64, "range": "0.33 eV, 41% of their mean size (0.17 eV without RPBE)"}, "reaction_energy_eV": {"rev-vdW-DF2": 0.36, "r²SCAN+rVV10": 0.45, "optB88-vdW": 0.39, "RPBE": 0.09, "range": "0.36 eV, 112% of their mean size (0.09 eV without RPBE)", "signs": "agree"}, "rates": {"about": "By transition-state theory, at kT/h over the highest in free energy of the top and the two sides, with no tunnelling, diffusion or count of equivalent paths. Where two fragments meet, a constant is per site, and is to be multiplied by both coverages. The adsorbate's atoms vibrate harmonically on a rigid slab, with imaginary modes and those under 50 cm⁻¹ raised to that, which understates the entropy of what is loosely bound.", "°C": [200, 300, 400], "forward": {"rev-vdW-DF2_zero_point_change_to_the_top_eV": -0.02, "rev-vdW-DF2_prefactor_over_the_top_at_300_°C_per_s": "2.5e+13", "log10_rate_constant_per_s": {"rev-vdW-DF2": [4.7, 6.3, 7.4], "r²SCAN+rVV10": [3.2, 5.1, 6.3], "optB88-vdW": [5.0, 6.5, 7.6], "RPBE": [6.7, 7.9, 8.8], "range": [3.5, 2.8, 2.5], "range_without_RPBE": [1.8, 1.4, 1.3]}}, "backward": {"rev-vdW-DF2_zero_point_change_to_the_top_eV": -0.03, "rev-vdW-DF2_prefactor_over_the_top_at_300_°C_per_s": "2.7e+12", "log10_rate_constant_per_s": {"rev-vdW-DF2": [7.8, 8.7, 9.2], "r²SCAN+rVV10": [7.2, 8.2, 8.8], "optB88-vdW": [8.3, 9.1, 9.6], "RPBE": [6.9, 7.9, 8.6], "range": [1.4, 1.2, 1.0], "range_without_RPBE": [1.1, 0.9, 0.8]}}}, "in_rev-vdW-DF2": {"apart": {"Hf(cyclo[C(CH2)CHCHCHCH])(MeCp)*": "Hf to 3 Hf and 2 Si; C to 1 Hf (×6); H to 1 Hf", "Hf(MeCp)*": "Hf to 4 Hf and 2 Si", "cyclo[C(CH2)CHCHCHCH]*": "C to 1 Si; C to 1 Hf (×5)"}, "along_the_path": {"before": {"eV_against_the_top_on_the_structures_mesh": -0.82, "parting_Hf1–C2_Å": 2.33, "bonded": "Hf to 3 Hf and 2 Si; C to 1 Hf (×6); H to 1 Hf"}, "top": {"eV_against_the_top_on_the_structures_mesh": 0.0, "parting_Hf1–C2_Å": 3.75, "bonded": "Hf to 4 Hf and 2 Si; C to 1 Hf (×6)"}, "after": {"eV_against_the_top_on_the_structures_mesh": -0.09, "parting_Hf1–C2_Å": 4.38, "bonded": "Hf to 4 Hf and 2 Si; C to 2 Hf; C to 1 Hf (×5)"}}, "at_the_top": {"bonds_to_the_slab_Å": {"Hf1–Si(s)": [2.56, 2.83], "Hf1–Hf(s)": [3.18, 3.19, 3.27, 3.66], "C2–Hf(s)": [2.45], "C5–Hf(s)": [2.49], "C6–Hf(s)": [2.5], "C8–Hf(s)": [2.54], "C10–Hf(s)": [2.52], "C12–Hf(s)": [2.48]}, "own_bonds_Å": {"C2–C5": 1.48, "C5–C6": 1.44, "C6–C8": 1.42, "C8–C10": 1.41, "C5–C12": 1.44, "C10–C12": 1.42, "Hf1–C18": 2.52, "C14–C18": 1.5, "Hf1–C19": 2.51, "C18–C19": 1.43, "Hf1–C21": 2.51, "C19–C21": 1.42, "Hf1–C23": 2.5, "C21–C23": 1.42, "Hf1–C25": 2.5, "C18–C25": 1.43, "C23–C25": 1.43}, "bader_charge_e": -0.41, "bader_charges_e": {"Hf1": 1.17, "C2": -0.33, "C5": -0.13, "C6": -0.19, "C8": -0.14, "C10": -0.15, "C12": -0.19, "C14": 0.03, "C18": -0.13, "C19": -0.17, "C21": -0.16, "C23": -0.17, "C25": -0.18}, "work_function_eV": {"clean": 4.4, "with_it": 4.09}, "d_band_centre_of_the_bonded_atoms_when_clean_eV": 1.41, "largest_move_of_a_slab_atom_Å": 0.51, "wavenumbers_cm-1": "41i 32 39 52 62 83 102 112 133 143 155 248 267 276 282 287 319 322 338 394 414 582 595 600 619 623 634 770 779 780 798 822 828 835 845 866 876 905 920 930 964 998 1009 1019 1025 1034 1039 1055 1058 1205 1216 1220 1225 1313 1336 1356 1363 1377 1387 1388 1390 1432 1438 1445 1473 2857 2925 2928 2980 3006 3117 3121 3124 3128 3132 3140 3144 3154", "structure_Å": "Hf1 0.00 0.00 1.43; C2 -3.44 -1.48 1.67; H3 -4.49 -1.27 1.97; H4 -2.83 -0.74 2.21; C5 -3.09 -2.87 2.01; C6 -3.98 -4.00 2.03; H7 -5.06 -3.93 1.96; C8 -3.24 -5.18 2.34; H9 -3.67 -6.16 2.50; C10 -1.88 -4.82 2.47; H11 -1.06 -5.50 2.71; C12 -1.78 -3.42 2.28; H13 -0.87 -2.84 2.43; C14 2.52 -1.19 3.65; H15 2.23 -2.23 3.46; H16 3.31 -0.91 2.94; H17 2.95 -1.15 4.66; C18 1.35 -0.26 3.55; C19 1.39 1.12 3.19; H20 2.28 1.66 2.88; C21 0.08 1.66 3.31; H22 -0.20 2.69 3.10; C23 -0.79 0.62 3.72; H24 -1.86 0.71 3.90; C25 -0.01 -0.57 3.86; H26 -0.37 -1.53 4.21; Si(s) -0.30 -0.19 -1.11; Hf(s) -2.84 -1.00 -0.66; Hf(s) 1.64 1.71 -0.83; Hf(s) 2.11 -1.49 -0.44; Hf(s) -1.58 2.06 -0.41; Si(s) -0.41 -2.41 -0.01; Hf(s) -2.47 -4.32 0.07"}}, "notes": ["Whatever has over nine atoms other than H is in a wider cell than the rest. Each energy is taken against its own cell's clean slab."], "doubts": ["Some of these results are doubtful; see the notes after them."], "notes_on_the_results": {"doubts": ["Hf(cyclo[C(CH2)CHCHCHCH])(MeCp)* has a ring that lies on the slab, and holds its Hf by only one carbon, so it's well on the way to splitting."]}, "run_times": ["a search for a fragment's poses with the learned potential PET-MAD (122 atoms): 1,085 s on 16 vCPUs (AMD EPYC).", "a search for a step's saddles with the learned potential PET-MAD, 2 runs (122 atoms): 1,775 to 2,199 s each on 16 vCPUs (AMD EPYC).", "rev-vdW-DF2 search for a saddle and its ends in our DFT code, with the learned potential PET-MAD choosing the steps, 2 runs (122 atoms): 1,302 to 2,129 s each on 16 vCPUs (AMD EPYC).", "rev-vdW-DF2 relaxation of a slab in our DFT code (96 atoms): 89 s on 16 vCPUs (AMD EPYC).", "rev-vdW-DF2 single point on a slab in our DFT code, with a search for lower electronic states, 3 runs (96 to 122 atoms): 130 to 702 s each on 16 vCPUs (AMD EPYC, Intel Xeon).", "r²SCAN+rVV10 single point on a slab in our DFT code, with a search for lower electronic states, 2 runs (96 to 122 atoms): 216 to 327 s each on 16 vCPUs (AMD EPYC, Intel Xeon).", "optB88-vdW single point on a slab in our DFT code, with a search for lower electronic states, 2 runs (96 to 122 atoms): 118 to 138 s each on 16 vCPUs (AMD EPYC, Intel Xeon).", "RPBE single point on a slab in our DFT code, with a search for lower electronic states, 2 runs (96 to 122 atoms): 66 to 92 s each on 16 vCPUs (AMD EPYC).", "searches for saddles and their ends with a learned potential, and not DFT (122 atoms): 22 s on one shared H100.", "rev-vdW-DF2 force constants of an adsorbate by finite differences in our DFT code, 5 runs (122 atoms): 1,883 to 2,847 s each on 16 vCPUs (AMD EPYC, Intel Xeon)."]}